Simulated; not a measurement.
{"material": "Pm-3m MgPd(110) on P4/mbm Nb₃B₂(100)", "family": "joints between two conductors", "design": {"substrate": "Nb3B2", "film": "MgPd", "fit": 1}, "method": "One abrupt interface between two stoichiometric slabs in vacuum, at 0 K, with the film strained to the substrate. Indices are on the axes of each space group's standard setting. Each crystal was relaxed beforehand in r²SCAN+rVV10 in VASP. The learned potential PET-MAD ranked its faces and endings, and with D3 chose the arrangement, and but for magnetic metals and some other magnets set the film's thinning and inner displacements and each slab's far face, which DFT holds as they are. r²SCAN+rVV10 in our DFT code (PAW, 480 eV, dipole correction) relaxed up to 6 Å on each side of the interface, and the same atoms of each slab alone, for up to three pairs of endings. The values are those of the pair with the highest work of separation less the cost of its two cuts, which is the potential's less what the bare slabs gain in DFT.", "check_against_measurements": {"summary": "The works were compared with published values for 30 pairs. The 6 pairs of solid elements, whose values rest on estimated surface energies, were 0.27 J/m² off (root mean square), but the 24 of a metal on a carbide, nitride or boride, mostly measured as liquid drops and then raised by 28% (the median by which the solid metals' calculated surface energies exceed their liquids' measured surface tensions), were 1.3 J/m² too high on average, and their differences hardly beat predicting none (1.15 against 1.26 J/m²). The work functions of 41 faces, nearly all of elements, were 0.31 eV off, and 0.11 eV too low on average. Works between other compounds, and the distance, are unchecked. About a fifth of the library was added after this comparison: most of its magnets, ordered alloys and semimetals, every crystal of over 24 atoms, and those with Pr, Nd or a noble gas.", "properties": {"work of separation": {"bar": "missed, with an error in a change of 1.18 J/m², against a bar of 0.45 and 1.44 for predicting no change", "least_change_taken_as_resolved": "1.45 J/m²"}, "contact potential": {"bar": "missed, with an error in a change of 0.41 eV, against a bar of 0.30 and 0.82 for predicting no change", "least_change_taken_as_resolved": "0.45 eV"}}}, "warnings": ["Nothing tests how far the two crystals would react in time, or whether this interface could be grown. Other faces, endings or oxygen contents can give very different values."], "caution": "Some of these results are doubtful; see the notes after them.", "substrate": {"formula": "Nb3B2", "space_group": "P4/mbm", "lattice_lengths_A": [6.195, 6.195, 3.289], "face": "(100)", "cells_in_the_ending": 1, "outer_planes_before_relaxing": "Nb, B at 0.5 Å, Nb at 1.1 Å, B at 1.8 Å", "on_the_relaxed_bare_face": "each element's outermost atom lies at a depth of 0.0 Å for Nb and 0.5 Å for B", "bare_work_function_eV": 3.96}, "film": {"formula": "MgPd", "space_group": "Pm-3m", "lattice_lengths_A": [3.142, 3.142, 3.142], "face": "(110)", "cells_in_the_ending": 1, "outer_planes_before_relaxing": "MgPd, MgPd at 2.2 Å", "on_the_relaxed_bare_face": "each element's outermost atom lies at a depth of 0.0 Å for Mg and 0.3 Å for Pd", "note": "The lattice lengths are the unstrained crystal's, and the bare levels the strained film's.", "bare_work_function_eV": 4.24}, "fit": "6 cells of MgPd(110) on 4 of Nb₃B₂(100), with [001] along [010], in 81.5 Å² and 152 atoms; the film is strained by −1.3% and −1.4% in the plane and +1.2% along its normal", "values": {"work_of_separation_J_per_m2": 2.84, "shortest_distance_across_A": 2.17, "contact_potential_eV": 0.28}, "standard_errors": {"work_of_separation_J_per_m2": 0.01, "contact_potential_eV": 0.28, "shortest_distance_across_A": 0.06}, "definitions": {"work_of_separation_J_per_m2": "The energy to part the interface into two relaxed slabs, with the film still strained.", "shortest_distance_across_A": "The shortest distance between an atom of the substrate and one of the film.", "contact_potential_eV": "The film's work function less the substrate's, on the bare faces that join.", "standard_errors": "Rough allowances for tied endings, a field in a slab, charge in r²SCAN's bands or a semimetal's gap on the k-mesh. They aren't statistical, and leave out the method's own error."}, "search": ["the learned potential PET-MAD, with D3's dispersion, relaxed 30 placings of 3 pairs of endings, and has a work of separation of 3.08 J/m² for this one", "Nb₃B₂ ends, before relaxing and in one cell of its face, in Nb, B at 0.5 Å, Nb at 1.1 Å, B at 1.8 Å", "MgPd ends, before relaxing and in one cell of its face, in MgPd, MgPd at 2.2 Å"], "other_endings": ["in the same DFT with Nb₃B₂ ending in B, Nb at 0.5 Å, Nb at 1.3 Å, B at 1.8 Å, which ranks 0.32 J/m² behind: contact potential −0.28 eV and work of separation 2.87 J/m², with a bare work function of 4.52 eV for Nb₃B₂ and Pd–B nearest across (its joined cell's furthest atom, of Mg, moved 0.37 Å)", "in the same DFT with Nb₃B₂ ending in Nb, B at 0.7 Å, Nb at 1.1 Å, Nb at 2.0 Å, which ranks 0.43 J/m² behind: contact potential +0.79 eV and work of separation 2.72 J/m², with a bare work function of 3.45 eV for Nb₃B₂ and Pd–B nearest across (its joined cell's furthest atom, of Pd, moved 1.51 Å; less sure, for a rearranged joined cell)", "another pair of endings ties with the first, in this ranking or in the potential's alone, so its values could have come first"], "bonding": "shortest distance across 2.17 Å (Pd–B, the film's atom first); contacts within 1.17 times their covalent radii and 0.7 Å of both atoms' shortest: Pd–B 4.9 per nm² at 2.17–2.34 Å, Pd–Nb 13.5 per nm² at 2.57–3.31 Å, Mg–Nb 14.7 per nm² at 2.77–3.24 Å", "structure": {"cell_A": [[0.0, 6.195, 0.0], [-13.156, 0.0, 0.0], [0.0, 0.0, 38.4]], "symbols": "Nb B Nb B Nb Nb B Nb B Nb Nb B Nb B Nb Nb B Nb B Nb Nb B Nb B Nb Nb B Nb B Nb Nb B Nb B Nb Nb B Nb B Nb Nb B Nb B Nb Nb B Nb B Nb Nb B Nb B Nb Nb B Nb B Nb Nb B Nb B Nb Nb B Nb B Nb Nb B Nb B Nb Nb B Nb B Nb Mg Pd Mg Pd Mg Pd Mg Pd Mg Pd Mg Pd Mg Pd Mg Pd Mg Pd Mg Pd Mg Pd Mg Pd Mg Pd Mg Pd Mg Pd Mg Pd Mg Pd Mg Pd Mg Pd Mg Pd Mg Pd Mg Pd Mg Pd Mg Pd Mg Pd Mg Pd Mg Pd Mg Pd Mg Pd Mg Pd Mg Pd Mg Pd Mg Pd Mg Pd Mg Pd Mg Pd", "substrate_atoms": 80, "positions_from_the_learned_potential_A": [[-8.22, 0.94, 6.88], [-9.87, 5.63, 7.37], [-9.87, 3.1, 7.69], [-9.87, 0.74, 8.56], [-8.22, 5.1, 8.97], [-8.22, 2.0, 9.82], [-9.87, 3.75, 10.26], [-9.87, 0.01, 10.93], [-9.87, 2.44, 11.57], [-8.22, 4.2, 12.02], [-8.22, 1.11, 12.91], [-9.86, 5.54, 13.37], [-9.86, 3.1, 14.01], [-9.86, 0.65, 14.68], [-8.22, 5.1, 15.14], [-8.22, 1.97, 15.97], [-9.87, 3.81, 16.39], [-9.88, 0.04, 17.34], [-9.87, 2.5, 17.55], [-8.22, 4.1, 18.06], [-4.93, 0.94, 6.88], [-6.58, 5.63, 7.37], [-6.58, 3.1, 7.69], [-6.58, 0.74, 8.56], [-4.93, 5.1, 8.97], [-4.93, 2.0, 9.82], [-6.58, 3.75, 10.26], [-6.58, 0.01, 10.93], [-6.58, 2.44, 11.57], [-4.93, 4.2, 12.02], [-4.93, 1.11, 12.91], [-6.58, 5.54, 13.37], [-6.58, 3.1, 14.01], [-6.58, 0.64, 14.68], [-4.93, 5.1, 15.11], [-4.92, 1.98, 15.96], [-6.58, 3.82, 16.39], [-6.56, 0.04, 17.34], [-6.58, 2.5, 17.56], [-4.94, 4.11, 18.01], [-1.64, 0.94, 6.88], [-3.29, 5.63, 7.37], [-3.29, 3.1, 7.69], [-3.29, 0.74, 8.56], [-1.64, 5.1, 8.97], [-1.64, 2.0, 9.82], [-3.29, 3.75, 10.26], [-3.29, 0.01, 10.93], [-3.29, 2.44, 11.57], [-1.64, 4.2, 12.02], [-1.64, 1.11, 12.91], [-3.29, 5.54, 13.35], [-3.29, 3.1, 14.0], [-3.29, 0.65, 14.66], [-1.64, 5.1, 15.08], [-1.65, 2.01, 15.93], [-3.27, 3.8, 16.37], [-3.29, 0.03, 17.16], [-3.27, 2.54, 17.63], [-1.64, 4.17, 18.04], [-11.51, 0.94, 6.88], [-0.0, 5.63, 7.37], [-13.16, 3.1, 7.69], [-0.0, 0.74, 8.56], [-11.51, 5.1, 8.97], [-11.51, 2.0, 9.82], [-0.0, 3.75, 10.26], [-13.16, 0.01, 10.93], [-13.16, 2.44, 11.57], [-11.51, 4.2, 12.02], [-11.51, 1.11, 12.91], [-13.15, 5.54, 13.35], [-13.15, 3.1, 13.99], [-13.15, 0.65, 14.66], [-11.51, 5.1, 15.11], [-11.52, 1.98, 15.96], [-0.01, 3.8, 16.37], [-13.15, 0.03, 17.17], [-0.02, 2.53, 17.63], [-11.5, 4.11, 18.01], [-6.04, 3.34, 31.52], [-8.24, 4.88, 31.27], [-8.23, 3.33, 29.15], [-6.04, 4.88, 29.19], [-6.03, 3.33, 26.95], [-8.23, 4.88, 26.95], [-8.23, 3.34, 24.74], [-6.03, 4.89, 24.69], [-6.0, 3.3, 22.45], [-8.23, 4.92, 22.59], [-8.23, 3.18, 20.66], [-6.17, 4.84, 20.27], [-1.66, 3.34, 31.52], [-3.85, 4.88, 31.27], [-3.84, 3.33, 29.15], [-1.65, 4.88, 29.19], [-1.65, 3.33, 26.95], [-3.84, 4.88, 26.95], [-3.85, 3.34, 24.7], [-1.65, 4.91, 24.72], [-1.66, 3.37, 22.55], [-3.85, 4.9, 22.45], [-3.53, 3.12, 20.29], [-1.67, 5.1, 20.44], [-10.43, 3.34, 31.52], [-12.62, 4.88, 31.27], [-12.62, 3.33, 29.15], [-10.42, 4.88, 29.19], [-10.42, 3.33, 26.95], [-12.61, 4.88, 26.95], [-12.61, 3.34, 24.71], [-10.43, 4.88, 24.69], [-10.47, 3.31, 22.44], [-12.62, 4.9, 22.45], [-12.93, 3.13, 20.29], [-10.27, 4.85, 20.25], [-6.04, 0.24, 31.52], [-8.24, 1.79, 31.27], [-8.23, 0.24, 29.15], [-6.04, 1.79, 29.19], [-6.03, 0.24, 26.95], [-8.23, 1.78, 26.95], [-8.23, 0.21, 24.8], [-6.04, 1.77, 24.72], [-6.05, 0.26, 22.38], [-8.24, 1.69, 22.67], [-8.22, 0.29, 20.08], [-6.11, 1.98, 19.63], [-1.66, 0.24, 31.52], [-3.85, 1.79, 31.27], [-3.84, 0.24, 29.15], [-1.65, 1.79, 29.19], [-1.65, 0.24, 26.95], [-3.84, 1.78, 26.95], [-3.85, 0.23, 24.71], [-1.65, 1.8, 24.74], [-1.65, 0.37, 22.49], [-3.87, 1.75, 22.5], [-4.01, 0.18, 20.09], [-1.65, 1.39, 18.87], [-10.43, 0.24, 31.52], [-12.62, 1.79, 31.27], [-12.62, 0.24, 29.15], [-10.42, 1.79, 29.19], [-10.42, 0.24, 26.95], [-12.61, 1.78, 26.95], [-12.61, 0.23, 24.71], [-10.42, 1.78, 24.72], [-10.42, 0.26, 22.38], [-12.6, 1.76, 22.51], [-12.47, 0.17, 20.1], [-10.34, 1.97, 19.63]], "relaxed_positions_A": [[-8.22, 0.94, 6.88], [-9.87, 5.63, 7.37], [-9.87, 3.1, 7.69], [-9.87, 0.74, 8.56], [-8.22, 5.1, 8.97], [-8.22, 2.0, 9.82], [-9.87, 3.75, 10.26], [-9.87, 0.01, 10.93], [-9.87, 2.44, 11.57], [-8.22, 4.2, 12.02], [-8.22, 1.11, 12.91], [-9.86, 5.54, 13.39], [-9.86, 3.1, 14.01], [-9.87, 0.65, 14.7], [-8.22, 5.12, 15.15], [-8.22, 1.97, 15.98], [-9.87, 3.83, 16.38], [-9.89, 0.06, 17.33], [-9.86, 2.54, 17.59], [-8.22, 4.11, 18.07], [-4.93, 0.94, 6.88], [-6.58, 5.63, 7.37], [-6.58, 3.1, 7.69], [-6.58, 0.74, 8.56], [-4.93, 5.1, 8.97], [-4.93, 2.0, 9.82], [-6.58, 3.75, 10.26], [-6.58, 0.01, 10.93], [-6.58, 2.44, 11.57], [-4.93, 4.2, 12.02], [-4.93, 1.11, 12.91], [-6.58, 5.54, 13.39], [-6.58, 3.1, 14.01], [-6.58, 0.65, 14.7], [-4.94, 5.12, 15.12], [-4.92, 1.98, 15.98], [-6.58, 3.83, 16.38], [-6.56, 0.06, 17.33], [-6.58, 2.54, 17.59], [-4.95, 4.14, 18.03], [-1.64, 0.94, 6.88], [-3.29, 5.63, 7.37], [-3.29, 3.1, 7.69], [-3.29, 0.74, 8.56], [-1.64, 5.1, 8.97], [-1.64, 2.0, 9.82], [-3.29, 3.75, 10.26], [-3.29, 0.01, 10.93], [-3.29, 2.44, 11.57], [-1.64, 4.2, 12.02], [-1.64, 1.11, 12.91], [-3.29, 5.55, 13.37], [-3.29, 3.11, 14.0], [-3.29, 0.65, 14.68], [-1.64, 5.13, 15.11], [-1.64, 2.01, 15.95], [-3.28, 3.83, 16.38], [-3.31, 0.05, 17.17], [-3.26, 2.57, 17.65], [-1.64, 4.18, 18.04], [-11.51, 0.94, 6.88], [-0.0, 5.63, 7.37], [-13.16, 3.1, 7.69], [-0.0, 0.74, 8.56], [-11.51, 5.1, 8.97], [-11.51, 2.0, 9.82], [-0.0, 3.75, 10.26], [-13.16, 0.01, 10.93], [-13.16, 2.44, 11.57], [-11.51, 4.2, 12.02], [-11.51, 1.11, 12.91], [-13.15, 5.55, 13.37], [-13.15, 3.11, 14.0], [-13.15, 0.65, 14.68], [-11.51, 5.12, 15.12], [-11.53, 1.98, 15.98], [-0.0, 3.83, 16.38], [-13.14, 0.05, 17.17], [-0.03, 2.57, 17.65], [-11.5, 4.14, 18.03], [-6.04, 3.33, 31.6], [-8.24, 4.88, 31.35], [-8.23, 3.32, 29.23], [-6.04, 4.87, 29.27], [-6.04, 3.32, 27.03], [-8.23, 4.87, 27.03], [-8.23, 3.33, 24.8], [-6.03, 4.88, 24.74], [-6.0, 3.29, 22.47], [-8.23, 4.9, 22.61], [-8.23, 3.14, 20.66], [-6.17, 4.82, 20.29], [-1.66, 3.33, 31.6], [-3.85, 4.88, 31.35], [-3.85, 3.32, 29.23], [-1.66, 4.87, 29.27], [-1.65, 3.32, 27.03], [-3.85, 4.87, 27.03], [-3.86, 3.33, 24.77], [-1.65, 4.89, 24.77], [-1.65, 3.36, 22.57], [-3.85, 4.88, 22.48], [-3.53, 3.11, 20.31], [-1.65, 5.11, 20.43], [-10.43, 3.33, 31.6], [-12.62, 4.88, 31.35], [-12.62, 3.32, 29.23], [-10.43, 4.87, 29.27], [-10.42, 3.32, 27.03], [-12.62, 4.87, 27.03], [-12.6, 3.33, 24.77], [-10.43, 4.88, 24.74], [-10.46, 3.29, 22.47], [-12.61, 4.88, 22.48], [-12.92, 3.11, 20.31], [-10.28, 4.83, 20.29], [-6.04, 0.23, 31.6], [-8.24, 1.78, 31.35], [-8.23, 0.23, 29.23], [-6.04, 1.78, 29.27], [-6.04, 0.23, 27.03], [-8.23, 1.78, 27.03], [-8.23, 0.2, 24.85], [-6.04, 1.76, 24.77], [-6.05, 0.26, 22.4], [-8.23, 1.69, 22.72], [-8.23, 0.26, 20.1], [-6.09, 1.9, 19.61], [-1.66, 0.23, 31.6], [-3.85, 1.78, 31.35], [-3.85, 0.23, 29.23], [-1.66, 1.78, 29.27], [-1.65, 0.23, 27.03], [-3.85, 1.78, 27.03], [-3.85, 0.22, 24.77], [-1.65, 1.79, 24.79], [-1.65, 0.35, 22.52], [-3.86, 1.75, 22.57], [-3.98, 0.16, 20.15], [-1.65, 1.39, 18.87], [-10.43, 0.23, 31.6], [-12.62, 1.78, 31.35], [-12.62, 0.23, 29.23], [-10.43, 1.78, 29.27], [-10.42, 0.23, 27.03], [-12.62, 1.78, 27.03], [-12.61, 0.22, 24.77], [-10.42, 1.76, 24.77], [-10.41, 0.26, 22.4], [-12.6, 1.75, 22.57], [-12.48, 0.16, 20.15], [-10.36, 1.9, 19.61]], "largest_force_eV_per_A": 0.027}, "notes_on_the_results": {"warnings": ["The joined cell has rearranged, moving an atom of Pd in MgPd by 1.5 Å, and another search could end elsewhere."]}, "run_times": ["structure search with the learned potential PET-MAD and D3 (152 atoms): 333 s on 16 vCPUs (AMD EPYC).", "r²SCAN+rVV10 relaxation of a slab in our DFT code, 7 runs (72 to 152 atoms): 77 to 551 s each on 16 vCPUs (AMD EPYC, Intel Xeon).", "r²SCAN+rVV10 single point of a slab in our DFT code, 7 runs (72 to 152 atoms): 43 to 611 s each on 16 vCPUs (AMD EPYC, Intel Xeon)."]}